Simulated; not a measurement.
{"formula": "Sr5Pd3", "space_group": "I4/mcm", "property": "orbital make-up of the electronic states", "method": {"name": "r²SCAN, with Löwdin's projections of the states", "program": "our DFT code", "known_error": "In our tests on 61 crystals, our DFT code and VASP agreed within 0.05 eV on a centre and 1 point on a share nine times in ten, but another choice of orbitals often changes a share by 10 to 60% of itself, and typically moves a centre by 0.1 eV, or by 0.3 for an early metal's d and 0.7 for a metal's p."}, "notes": ["Our DFT code projects the states on free atoms' orbitals, made orthogonal by Löwdin's method, and our own script averages over energy, so counts and shares are approximate.", "A shell's centre is the mean energy of the middle 80% of its filled states, over all its element's atoms, and its marks are the means around their 10% and 90% points. Its count includes its share of the bonds, so a formally empty shell has one too.", "Energies are from the Fermi level, and states are counted down to −12 eV. A shell may have gaps between its marks, so its centre is a mean and needn't be a level. Weight in a distant band can pull a mark far out, and the centre too.", "Densities of states are of both spins, and are converged to about 5%, except beside narrow peaks and in dips. Those at the Fermi level are averaged over about 0.1 eV, so beside a steep edge they take in its tail.", "The rest of the states lies in shells that aren't named, such as most elements' outer s, or in no orbital, as between the atoms. Most metals' empty p shells aren't projected on, so their neighbours' counts and shares take in part of that weight.", "The empty d shell of Sr is projected on for the shares, and not for the counts.", "The d shell of Sr is wide enough to take in part of the neighbours' states, so its weight at the Fermi level can be too high."], "values": {"filled_shells": {"Pd 4d": {"electrons_per_atom": 9.7, "centre_eV": -2.66, "lower_mark_eV": -3.3, "upper_mark_eV": -2.2}}, "states_at_the_fermi_level_per_eV_per_atom": 0.46, "mean_states_per_eV_per_atom_in_ranges_from_the_fermi_level": {"−1.5 to 0 eV": 0.44, "−0.3 to 0 eV": 0.53, "0 to 0.3 eV": 0.57, "0 to 1.5 eV": 0.85}, "shares_at_the_fermi_level_percent": {"Sr 4d": 60, "Pd 4d": 7, "the rest": 33}, "states_at_the_fermi_level_per_eV_per_atom_of_its_element": {"Sr 4d": 0.44, "Pd 4d": 0.089}}, "structure": {"cell": {"a": 8.106, "c": 15.245}, "sites": [["Sr", "4c", 0, 0, 0], ["Sr", "16l", 0.1723, 0.6723, 0.1412], ["Pd", "4a", 0, 0, 0.25], ["Pd", "8h", 0.3798, 0.8798, 0]], "relaxed_in": "r²SCAN", "starting_structure": "a calculated one from the Alexandria database"}, "ground_state": {"method": "r²SCAN", "program": "our DFT code", "energy_above_hull_meV_per_atom": 24, "magnetic_order": "none"}, "notes_on_the_results": {"notes": ["Within 1.5 eV of the Fermi level the density of states, per eV and atom and averaged over about 0.1 eV, is highest (1.50) at +1.35 eV. Within 1.5 eV of the Fermi level it is lowest (0.22) at −0.70 eV.", "The remaining notes are on the crystal's structure and ground state.", "The crystal's relaxation began in space group P4/ncc with 32 atoms in the primitive cell, and ended within 0.03 Å of the higher symmetry of space group I4/mcm."]}, "run_times": {"this_property": ["Our DFT code, r²SCAN single point with density of states, 2 runs (16 atoms, 5×5×5 k-mesh, 9×9×9 k-mesh for the density of states): 71 to 77 s each on 16 vCPUs (Intel Xeon).", "Of these, the runs added for the analysis of the shells (methods run: r²SCAN) used 21 vCPU-minutes.", "Of these, the runs added for the analysis of the Fermi level (methods run: r²SCAN) used 19 vCPU-minutes.", "A calculation may also rest on runs that weren't added for it."]}}